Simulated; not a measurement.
{"formula": "SrPt3O4", "space_group": "Pm-3n", "property": "optical response and colour of a metal", "method": {"name": "r²SCAN", "program": "dft", "known_error": "In our tests on 21 metals, its reflectance near 633 nm missed the measured one by 4 percentage points in the median, but by 19 to 28 in copper, TiN and AuAl₂, and in an earlier test by 38 in VN."}, "notes": ["The spectrum is that of independent particles, without local fields or spin–orbit coupling. The free electrons' damping isn't calculated, but taken as 0.1 eV. The transitions between bands are smeared by 0.1 eV, and their lifetimes, which would smooth peaks and dips, are left out.", "A reflectance is a flat surface's at normal incidence, and the colour is that of its mirror reflection in daylight. They and ε are means over polarisations. The film is free-standing and has that mean ε, and the sunlight is AM1.5G. The sphere is far smaller than the wavelength, and a value for a range is a mean over photon energy. The dip is the lowest clear local minimum from 390 to 750 nm, and its place is only rough.", "The lowest plasmon is taken as the first energy at which ε₁ rises through zero with an ε₂ under 2, or under 5 if that zero is sharp."], "caution": "The crystal's structure or ground state is in some doubt; see the notes after the results.", "values": {"unscreened_plasma_energy_of_free_electrons_eV": 1.7, "lowest_plasmon_eV": null, "interband_onset_eV": null, "reflectance_percent": {"450 nm": 30, "550 nm": 33, "633 nm": 42, "650 nm": 42}, "permittivity_at_633_nm": {"ε1": 2.3, "ε2": 12}, "dip_in_reflectance": {"wavelength_nm": 490, "reflectance_percent": 27}, "interband_ε2": {"0.5 eV": 25, "0.75 eV": 13, "1 eV": 29, "1.25 eV": 11, "1.5 eV": 12, "2 eV": 12, "3 eV": 7.7, "5 eV": 3.8}, "colour_CIELAB": {"L*": 66, "a*": 10, "b*": 7, "C*": 12}, "sunlight_absorbed_by_an_opaque_piece_percent": 59, "daylight_through_a_10_nm_film_percent": 48, "absorption_of_a_small_sphere_in_water_um2_per_um3": {"400 to 700 nm": 18, "700 to 1350 nm": 8.0}, "mean_interband_ε2_from_800_to_2500_nm": 16}, "structure": {"cell": {"a": 5.872}, "sites": [["Sr", "2a", 0, 0, 0], ["Pt", "6c", 0.25, 0, 0.5], ["O", "8e", 0.25, 0.25, 0.25]], "relaxed_in": "r²SCAN", "starting_structure": "a calculated one from the Materials Project"}, "ground_state": {"method": "r²SCAN", "program": "dft", "energy_above_hull_meV_per_atom": 54, "magnetic_order": "none"}, "notes_on_the_results": {"notes": ["The mean ε₁ first rises through zero at 0.63 eV, but with an ε₂ of 16 that is too damped to count as a plasmon. The mean ε has no plasmon up to 24 eV.", "Up to 8 eV, the mean ε₂ of the transitions between bands has local peaks of 29 at 1.0 eV, 9.0 at 3.4 eV and 5.5 at 7.0 eV. It is already over 1 at 0.3 eV, the lowest energy that is looked at, so no onset is given.", "Between 0.5 and 5 eV, a small sphere of it in water absorbs with its most prominent peak at 4.40 eV, where its cross-section for each volume is 53 μm² per μm³ and ε is 0.86 + 5.1i. The sphere's plasmon needs ε₁ near −3.5 and a small ε₂.", "The remaining notes are on the crystal's structure and ground state.", "The ground state's bands, in r²SCAN, touch or overlap only slightly, and that functional can close a real gap."]}, "run_times": {"this_property": ["r²SCAN single point with independent-particle optics (16 atoms, 500 k-points, 194 bands, k·p interpolation between the k-points): 62 s on 4 vCPUs (Intel Xeon)."]}}